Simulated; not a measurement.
{"formula": "Ca2Pd4AuGa3", "space_group": "P-4m2", "property": "orbital make-up of the electronic states", "method": {"name": "r²SCAN, with Löwdin's projections of the states", "program": "our DFT code", "known_error": "In our tests on 61 crystals, our DFT code and VASP agreed within 0.05 eV on a centre and 1 point on a share nine times in ten, but another choice of orbitals often changes a share by 10 to 60% of itself, and typically moves a centre by 0.1 eV, or by 0.3 for an early metal's d and 0.7 for a metal's p."}, "notes": ["Our DFT code projects the states on free atoms' orbitals, made orthogonal by Löwdin's method, and our own script averages over energy, so counts and shares are approximate.", "A shell's centre is the mean energy of the middle 80% of its filled states, over all its element's atoms, and its marks are the means around their 10% and 90% points. Its count includes its share of the bonds, so a formally empty shell has one too.", "Energies are from the Fermi level, and states are counted down to −12 eV, or −17 for Ga 4s and Ga 4p. A shell may have gaps between its marks, so its centre is a mean and needn't be a level. Weight in a distant band can pull a mark far out, and the centre too.", "Densities of states are of both spins, and are converged to about 5%, except beside narrow peaks and in dips. Those at the Fermi level are averaged over about 0.1 eV, so beside a steep edge they take in its tail.", "The rest of the states lies in shells that aren't named, such as most elements' outer s, or in no orbital, as between the atoms. Most metals' empty p shells aren't projected on, so their neighbours' counts and shares take in part of that weight.", "The empty d shell of Ca is projected on for the shares, and not for the counts.", "The d shell of Ca is wide enough to take in part of the neighbours' states, so its weight at the Fermi level can be too high.", "These states are calculated without spin–orbit coupling, which would split Au 5d."], "structure": {"cell": {"a": 4.095, "c": 11.293}, "sites": [["Ca", "2g", 0, 0.5, 0.2596], ["Pd", "1a", 0, 0, 0], ["Pd", "1b", 0.5, 0.5, 0], ["Pd", "2g", 0, 0.5, 0.6564], ["Au", "1c", 0.5, 0.5, 0.5], ["Ga", "1d", 0, 0, 0.5], ["Ga", "2g", 0, 0.5, 0.8718]], "relaxed_in": "r²SCAN", "starting_structure": "a calculated one from the Alexandria database"}, "values": {"filled_shells": {"Pd 4d": {"electrons_per_atom": 9.4, "centre_eV": -3.31, "lower_mark_eV": -4.9, "upper_mark_eV": -2.1}, "Au 5d": {"electrons_per_atom": 9.7, "centre_eV": -4.67, "lower_mark_eV": -5.5, "upper_mark_eV": -2.3}, "Ga 4s": {"electrons_per_atom": 1.4, "centre_eV": -6.48, "lower_mark_eV": -8.3, "upper_mark_eV": -1.4}, "Ga 4p": {"electrons_per_atom": 2.3, "centre_eV": -2.98, "lower_mark_eV": -5.5, "upper_mark_eV": -0.4}}, "states_at_the_fermi_level_per_eV_per_atom": 0.36, "mean_states_per_eV_per_atom_in_ranges_from_the_fermi_level": {"−1.5 to 0 eV": 0.35, "−0.3 to 0 eV": 0.4, "0 to 0.3 eV": 0.37, "0 to 1.5 eV": 0.44}, "shares_at_the_fermi_level_percent": {"Ga 4p": 41, "Pd 4d": 18, "Ca 3d": 16, "Ga 4s": 7, "Au 5d": 3, "the rest": 15}, "states_at_the_fermi_level_per_eV_per_atom_of_its_element": {"Ca 3d": 0.3, "Pd 4d": 0.17, "Au 5d": 0.11, "Ga 4s": 0.081, "Ga 4p": 0.49}}, "ground_state": {"method": "r²SCAN", "program": "our DFT code", "energy_above_hull_meV_per_atom": 94, "magnetic_order": "none"}, "notes_on_the_results": {"notes": ["Within 1.5 eV of the Fermi level the density of states, per eV and atom and averaged over about 0.1 eV, is highest (0.51) at −1.40 eV. Within 1.5 eV of the Fermi level it is lowest (0.23) at −0.70 eV."]}, "run_times": {"this_property": ["Our DFT code, r²SCAN single point with density of states, 2 runs (10 atoms, 324 k-points, 1,536-point k-mesh for the density of states): 20 to 56 s each on 16 vCPUs.", "Of these, the runs added for the analysis of the shells (methods run: r²SCAN) used 5.3 vCPU-minutes.", "Of these, the runs added for the analysis of the Fermi level (methods run: r²SCAN) used 15 vCPU-minutes.", "A calculation may also rest on runs that weren't added for it."]}}